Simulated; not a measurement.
{"formula": "RbBH4", "space_group": "F-43m", "property": "the elastic constants, and the bulk, shear and Young's moduli", "method": {"name": "small strains, starting from the crystal as relaxed in revPBE+D3", "program": "our DFT code", "run_in": "revPBE+D3", "as_run": ["Our DFT code strained the relaxed crystal, in revPBE+D3."], "in_general": "The cell is strained slightly along each independent direction, its atoms are relaxed, and the elastic constants are read from the stresses, in the ground state's own method and magnetic order. The moduli are Hill's means for a dense polycrystal at 0 K. They say how a perfect crystal gives at first, and nothing of when it yields or breaks. Our DFT code, VASP or ABINIT gives the forces and stresses, and our own scripts fit the constants to them. Outside our DFT code they also relax the atoms, and they correct VASP's stress for its cutoff.", "caveats": ["At room temperature it is cubic, with its BH₄ ions oriented at random. This is an ordered cubic model, in which they all have the same orientation."]}, "notes": ["Our DFT code strained the relaxed crystal, in revPBE+D3."], "values": {"bulk_modulus_in_GPa": 13, "shear_modulus_in_GPa": 8, "Young's_modulus_in_GPa": 19}, "structure": {"cell": {"a": 6.952}, "sites": [["Rb", "4a", 0, 0, 0], ["B", "4b", 0.5, 0.5, 0.5], ["H", "16e", 0.3979, 0.3979, 0.3979]], "relaxed_in": "revPBE+D3", "starting_structure": "a calculated one from the Materials Project"}, "notes_on_the_results": {"notes": ["Elastic constants in GPa (atoms relaxed under strains of about 1%): C₁₁ = 31.9, C₁₂ = 2.8, C₄₄ = 4.7.", "A polycrystal, by Hill's mean: bulk modulus 12.5 GPa, shear modulus 7.5 GPa, Young's modulus 18.8 GPa, Poisson's ratio 0.25."]}, "run_times": {"this_calculation": ["Our DFT code, revPBE+D3 relaxation in a fixed cell for the elastic constants, 2 runs (6 atoms, 6×6×6 k-mesh, 3 steps): 9 s each on 4 vCPUs (Intel Xeon)."]}}